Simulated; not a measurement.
{"formula": "K3Fe2Se4", "space_group": "Pnma", "property": "band gap", "method": {"name": "HSE06, without phonons or spin–orbit coupling", "program": "dft", "known_error": "In our tests on 44 magnetic insulators of 3d metals, HSE06 missed the measured gap, mostly an edge of absorption, by 0.7 eV on average, and was usually too wide."}, "notes": ["HSE06 can open a false gap in a magnetic chalcogenide, pnictide or intermetallic compound of V, Cr, Fe, Co or Ni that is really a metal, or make a real gap far too wide: in one of our tests three times the measured one.", "Coordinates of k are in the reciprocal axes of the conventional cell.", "The remaining notes are on the crystal's structure and ground state.", "r²SCAN+rVV10 can choose the wrong magnetic order, or give one to a crystal that really has none."], "structure": {"cell": {"a": 7.434, "b": 11.078, "c": 11.983}, "sites": [["K", "4c", 0.0848, 0.25, 0.2359], ["K", "8d", 0.0703, 0.0703, 0.8654], ["Fe", "8d", 0.0468, 0.1296, 0.5295], ["Se", "4c", 0.3037, 0.25, 0.4654], ["Se", "4c", 0.4025, 0.25, 0.8291], ["Se", "8d", 0.1573, 0.557, 0.6121]], "relaxed_in": "r²SCAN+rVV10", "starting_structure": "a measured one from the Crystallography Open Database"}, "values": {"band_gap_eV": 2.42, "gap_type": "indirect", "valence_top_at": "Γ", "conduction_bottom_at": "zone-boundary point k = (0, 0.5, 0.5)", "least_direct_gap_eV": 2.46, "least_direct_gap_at": "Γ"}, "ground_state": {"method": "r²SCAN+rVV10", "program": "dft", "energy_above_hull_meV_per_atom": 0, "band_gap_eV": 1.31, "magnetic_order": "antiferromagnetic"}, "run_times": {"this_property": ["HSE06 single point with band energies (36 atoms, 4 k-points, bands at 6 k-points, spin-polarised): 77 s on 32 vCPUs (AMD EPYC)."]}}